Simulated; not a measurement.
{"formula": "KTiVF6", "space_group": "C2/c", "property": "magnetic ordering temperature, exchange couplings and magnons", "method": {"name": "r²SCAN+U (U = 1.4 eV on Ti and 1 eV on V) fit to collinear orders' energies, with a classical Monte Carlo", "program": "The DFT code and UppASD 6.0.2", "known_error": "On oxides and fluorides with a U it was mostly too low, and came within a quarter of the measured ordering temperature for 7 of 9 in our first test but only 1 of 11 in a second, where it gave 0.1 to 2 times the measured one, and it was far too high for a ferromagnetic iodide."}, "notes": ["The couplings are from the energies of collinear orders, with the relaxed crystal held. 12 runs were made, in cells of up to 72 atoms. The k-meshes have 8 to 16 points.", "The magnons are from linear spin-wave theory without anisotropy.", "The Curie–Weiss temperature is much rougher than an ordering temperature, and can have the wrong sign where couplings compete.", "A coupling's neighbours are the number of such pairs that an atom of its first site has, on average.", "With a U the couplings and magnons may still be too strong. Classical spins order too low, which can hide that in the temperature.", "The remaining notes are on the crystal's structure and ground state.", "The crystal's structure is within 0.1 Å of space group P-31c.", "In our tests on five chlorides and bromides, the gap in r²SCAN with a U was up to 1.5 eV too narrow. We have tested no fluoride, whose gap may be several eV too narrow.", "r²SCAN+U can choose the wrong magnetic order, or give one to a crystal that really has none.", "With a U, an order of the d orbitals can distort a crystal far more than it really does."], "caution": "Some of these results are doubtful; see the notes after them.", "values": {"neel_temperature_K": 4.7, "mean_field_temperature_K": 14, "curie_weiss_temperature_K": -0.41, "model_keeps_the_order": true, "magnon_bandwidth_meV": 7.3, "fastest_magnon_speed_km_per_s": 0.83, "slowest_magnon_speed_km_per_s": 0.09, "mean_spins_with_what_they_induce_μB": {"Ti": 1.0, "V": 3.0}, "chief_couplings": [{"pair": "Ti–V", "distance_Å": 3.16, "neighbours": 2, "spins": "parallel", "J_meV": 0.84}, {"pair": "Ti–V", "distance_Å": 3.19, "neighbours": 1, "spins": "opposed", "J_meV": -1.77}, {"pair": "Ti–V", "distance_Å": 5.56, "neighbours": 2, "spins": "parallel", "J_meV": 0.0}, {"pair": "Ti–Ti", "distance_Å": 5.47, "neighbours": 2, "spins": "parallel", "J_meV": 0.01}, {"pair": "Ti–Ti", "distance_Å": 5.5, "neighbours": 4, "spins": "opposed", "J_meV": 0.0}, {"pair": "V–V", "distance_Å": 5.5, "neighbours": 4, "spins": "opposed", "J_meV": -0.02}]}, "structure": {"cell": {"a": 5.47, "b": 9.54, "c": 11.116, "beta": 90}, "sites": [["K", "4a", 0, 0, 0], ["Ti", "4e", 0, 0.334, 0.25], ["V", "4e", 0, 0.6678, 0.25], ["F", "8f", 0.1296, 0.4932, 0.1552], ["F", "8f", 0.171, 0.1884, 0.1553], ["F", "8f", 0.192, 0.1824, 0.6526]], "relaxed_in": "r²SCAN+U (U = 1.4 eV on Ti and 1 eV on V)", "starting_structure": "a calculated one from the Alexandria database"}, "ground_state": {"method": "r²SCAN+U", "program": "dft", "energy_above_hull_meV_per_atom": 44, "magnetic_order": "antiferromagnetic"}, "notes_on_the_results": {"notes": ["They are fitted to E = −Σ J e·e over pairs of unit vectors, so a positive J favours parallel spins. There are 7 couplings, out to 5.6 Å, which take in those of longer bonds. Of the couplings, 1 is too small to tell from none, and taken as none. The fit misses the energies by 0.00 meV per spin, where those energies span 3.5 meV per spin.", "All of one atom's couplings add up to: Ti +3.47, V +3.53 meV. In such a sum each counts as positive where it favours this order. In the model, parallel spins lie 1.8 meV per spin above this order, with the structure held.", "In the model this order is stable against every small turn, so no spiral, canting or other order lies lower.", "In one direction its order has next to no stiffness, since its layers or chains are hardly coupled or since couplings cancel, and a lone layer or chain of such spins never quite orders. So the Monte Carlo's figure is only an estimate: the temperature at which the order spreads across the finite sample that was simulated, or across one of its layers. Whether and where the real crystal orders would depend on its anisotropy and on quantum fluctuations, which are left out.", "With the same couplings, quantum spins that all had one S would have mean-field and Curie–Weiss temperatures (S + 1)/S times as large as these classical ones. But the model's moments differ in size, and if the real spins do too, no such factor holds.", "The remaining notes are on the crystal's structure and ground state.", "The crystal's relaxation began in space group P-31c with 18 atoms in the primitive cell, and didn't keep that symmetry."]}, "run_times": {"this_property": ["r²SCAN+U single point, 12 runs (spin-polarised): from 14 s (36 atoms, 16 k-points) to 84 s (72 atoms, 8 k-points) on 16 vCPUs (Intel Xeon), summing to 8.0 min.", "UppASD, classical Heisenberg Monte Carlo temperature scan with the model's ground state and spin waves (8 spins and 40 couplings per cell, supercells of some thousands of spins): 69 s on 16 vCPUs (AMD EPYC).", "Together these used 2.4 vCPU-hours."]}}